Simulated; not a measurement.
{"formula": "Ba4SbPO", "space_group": "I4mm", "property": "Seebeck coefficient against doping and temperature", "of": {"carriers": "electrons"}, "method": {"name": "Boltzmann equation at a constant relaxation time, on HSE06's bands with spin–orbit coupling, as our own script fitted them to its levels and r²SCAN's", "program": "The DFT code and BoltzTraP2 26.3.1", "known_error": "In our tests on 16 doped crystals with gaps under 1 eV in r²SCAN, it missed 66 measured coefficients by 20 μV/K in the median, and nine in ten by under 70. Our checks add no k-points between the lines that a note describes, so a value can occasionally be off by several times what they show, above all where many bands cross near an edge, as in a supercell."}, "notes": ["Each mass is that of one parabolic band with as many electrons and the same conductivity or Seebeck coefficient.", "The values without an axis are for grains of all orientations side by side.", "While one sign of carrier conducts, the coefficient depends on how the relaxation time changes with energy, and not on its length. The second set of values has scattering in proportion to the density of states, which in doped crystals missed measurements by more, nearly always falling short, and sometimes had the wrong sign.", "The highest power factor is sought among the dopings of 10¹⁷ to 10²¹ per cm³ that give the coefficient the carriers' own sign, and leave the Fermi level within 0.5 eV of the gap.", "Doping only moves the Fermi level in the static crystal's bands, which is crude at 10²¹ per cm³. Phonon drag and polarons are left out, and whether the crystal can be so doped or so heated isn't calculated.", "The remaining notes are on the crystal's structure and ground state.", "Without spin–orbit coupling, a narrow gap in r²SCAN+rVV10 of a compound of Sb, Te, Hg or Tl can be too wide as well as too narrow.", "With spin–orbit coupling a gap in r²SCAN+rVV10 is usually too narrow, so it needn't be nearer the real one than the gap without."], "caution": "Some of these results are doubtful; see the notes after them.", "values": {"net_doping_per_cm3": [1e+18, 1e+19, 1e+20, 1e+21], "seebeck_coefficient_microvolt_per_K": {"300 K": [-350, -167, -50, null], "600 K": [-445, -253, -95, null], "900 K": [-502, -309, -137, null]}, "seebeck_coefficient_with_scattering_by_density_of_states_microvolt_per_K": {"300 K": [-299, -121, -16, null], "600 K": [-386, -194, -39, null], "900 K": [-436, -242, -67, null]}, "seebeck_coefficient_by_axis_microvolt_per_K": {"a": {"300 K": [-350, -167, -51, null], "600 K": [-446, -254, -99, null], "900 K": [-505, -312, -141, null]}, "c": {"300 K": [-352, -168, -40, null], "600 K": [-436, -242, -64, null], "900 K": [-476, -281, -92, null]}}, "conductivity_over_relaxation_time_1e18_per_ohm_m_s": {"300 K": [0.096, 0.92, 7.5, null], "600 K": [0.085, 0.83, 6.8, null], "900 K": [0.074, 0.72, 6.1, null]}, "conductivity_over_relaxation_time_by_axis_1e18_per_ohm_m_s": {"a": {"300 K": [0.13, 1.2, 10, null], "600 K": [0.11, 1.1, 9.3, null], "900 K": [0.1, 0.98, 8.4, null]}, "c": {"300 K": [0.031, 0.3, 2.3, null], "600 K": [0.027, 0.26, 1.9, null], "900 K": [0.022, 0.21, 1.5, null]}}, "undoped_seebeck_coefficient_microvolt_per_K": {"600 K": -183, "900 K": -174}, "undoped_seebeck_coefficient_with_scattering_by_density_of_states_microvolt_per_K": {"600 K": -404, "900 K": -345}, "undoped_seebeck_coefficient_by_axis_microvolt_per_K": {"a": {"600 K": -170, "900 K": -167}, "c": {"600 K": -306, "900 K": -247}}, "undoped_conductivity_over_relaxation_time_1e18_per_ohm_m_s": {"600 K": 9e-05, "900 K": 0.0052}, "undoped_conductivity_over_relaxation_time_by_axis_1e18_per_ohm_m_s": {"a": {"600 K": 0.00012, "900 K": 0.0071}, "c": {"600 K": 2.6e-05, "900 K": 0.0014}}, "undoped_carriers_of_each_sign_per_cm3": {"600 K": 630000000000000.0, "900 K": 4.4e+16}, "fermi_level_above_the_conduction_band_bottom_eV": {"300 K": [-0.04, 0.04, 0.2, null], "600 K": [-0.14, -0.01, 0.18, null], "900 K": [-0.26, -0.08, 0.15, null]}, "conductivity_mass_in_electron_masses": {"300 K": [0.29, 0.31, 0.38, null], "600 K": [0.33, 0.34, 0.41, null], "900 K": [0.38, 0.39, 0.46, null]}, "seebeck_mass_in_electron_masses": {"300 K": [0.33, 0.33, 0.36, null], "600 K": [0.34, 0.35, 0.37, null], "900 K": [0.36, 0.37, 0.39, null]}, "highest_power_factor_over_relaxation_time_1e10_W_per_m_K2_s": {"300 K": 2.7, "600 K": 7.0, "900 K": 12}, "doping_at_that_power_factor_per_cm3": {"300 K": 2e+19, "600 K": 4e+19, "900 K": 8e+19}, "seebeck_coefficient_at_that_power_factor_microvolt_per_K": {"300 K": -134, "600 K": -145, "900 K": -152}, "gap_of_these_bands_eV": 1.07}, "structure": {"cell": {"a": 5.131, "c": 18.069}, "sites": [["Ba", "2a", 0, 0, 0], ["Ba", "2a", 0, 0, 0.3591], ["Ba", "4b", 0, 0.5, 0.1623], ["Sb", "2a", 0, 0, 0.8057], ["P", "2a", 0, 0, 0.536], ["O", "2a", 0, 0, 0.1414]], "relaxed_in": "r²SCAN+rVV10", "starting_structure": "a calculated one from the Alexandria database"}, "ground_state": {"method": "r²SCAN+rVV10", "program": "dft", "energy_above_hull_meV_per_atom": 2, "magnetic_order": "none"}, "notes_on_the_results": {"notes": ["The bands are r²SCAN's, corrected by a fit to HSE06's own levels at 51 k-points. Near the edges the fit misses a point that is left out of it by about 5 meV, on average.", "The bands have a gap of 1.07 eV, against a gap of 0.83 eV in r²SCAN with spin–orbit coupling.", "Within 0.3 eV of their bottom, the conduction bands have minima at the zone-boundary point k = (0, 0, 1) (one valley). Here k is in the reciprocal axes of the conventional cell. Valleys with a barrier of under 15 meV between them count as one. Where two bands cross, the interpolation can make the crossing look like a valley.", "The sums count the calculated bands' states within 1.2 eV of the band edges, with BoltzTraP2's limit on the Fermi function's argument (fd._FD_XMAX) set to 60. For the second set, our script finds the mean squared velocity at each energy in bins of 0.005 meV, on up to eight randomly shifted k-meshes.", "BoltzTraP2 interpolated the bands from 192 k-points that symmetry leaves distinct, and misses further points near the edges by about 1 meV. The crystal's lattice planes lie up to 9.0 Å apart, so each k-point near a band edge was put on a line of 16 across the zone, at right angles to those planes. As a check, the sums were repeated with lines of half as many, and with a Fourier series that is smoother from one line to the next, each time with other random shifts. That changes the given tables of Seebeck coefficients and conductivities by 1% or less, with a coefficient's size taken as at least 86 μV/K and at most 500.", "The undoped values hang on the gap, and the coefficient above all on the assumption that electrons and holes have the same relaxation time. At 600 and 900 K they hold only for a perfect crystal, since a real one's defects can outnumber so few carriers. At 300 K so few carriers cross the gap that they aren't given.", "A null Seebeck coefficient at one doping is where the Fermi level would lie over 0.5 eV beyond the gap, which wasn't calculated."]}, "run_times": {"this_property": ["r²SCAN single point, 2 runs (7 atoms): 9 s (75 k-points) and 14 s (200 k-points) on 4 vCPUs (AMD EPYC).", "r²SCAN single point with band energies, 2 runs (7 atoms, 100 k-points): 11 s (bands at 3 k-points) and 23 s (bands at 60 k-points) on 4 vCPUs (AMD EPYC).", "r²SCAN+SOC single point with band energies, 2 runs (7 atoms, 72 k-points): 14 s (bands at 27 k-points) and 26 s (bands at 38 k-points) on 16 vCPUs (Intel Xeon).", "r²SCAN+SOC single point with band energies, 3 runs (7 atoms, 72 k-points): from 35 s (bands at 6 k-points) to 44 s (bands at 8 k-points) on 4 vCPUs (Intel Xeon), summing to 2.0 min.", "Gaussian-process model of a hybrid's correction to the bands, 3 runs: 1 to 2 s each on 4 vCPUs (AMD EPYC), summing to 4 s.", "HSE06+SOC single point with band energies, 2 runs (7 atoms, 25 k-points, light settings): 2.8 min (bands at 20 k-points) and 3.2 min (bands at 25 k-points) on 16 vCPUs (Intel Xeon).", "r²SCAN+SOC single point with band energies (7 atoms, 72 k-points, bands at 138 k-points): 2.3 min on 16 vCPUs (Intel Xeon).", "BoltzTraP2, band interpolation and Boltzmann transport, 3 runs (7 atoms, 18 bands): from 16 s to 21 s (both of those: 192 irreducible k-points) on 4 vCPUs (AMD EPYC), summing to 53 s.", "BoltzTraP2, band interpolation and search for valleys (7 atoms, 18 bands, 60 irreducible k-points): 3 s on 4 vCPUs (AMD EPYC).", "Together these used 2.7 vCPU-hours."]}}